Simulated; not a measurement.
{"formula": "BiSbTe3", "space_group": "R3m", "property": "point defect", "of": {"defect": "Te vacancy", "site": ["Te", "3a", 0, 0, 0.8181]}, "method": {"name": "r²SCAN+rVV10 supercell at one k-point, searched from several starting structures in PBEsol, corrected for its size, and set against HSE06's band edges", "program": "VASP 6.6.1, with our DFT code for the band edges and the permittivity, and pydefect 0.10.1 for the correction", "known_error": "Seven anion vacancies' levels were 0.6 eV from measured ones on average; formation energies were 0.5 eV off for Schottky and Frenkel pairs, nearly all in halides, and a like calculation of neutral oxygen vacancies was 0.8 eV off."}, "notes": ["The remaining notes are on the crystal's structure and ground state.", "Without spin–orbit coupling, the gap in r²SCAN+rVV10 of a compound of Pb, Bi or Po can be far wider than the real one, as it is in PbTe and Bi₂Te₃.", "With spin–orbit coupling a gap in r²SCAN+rVV10 is usually too narrow, so it needn't be nearer the real one than the gap without."], "caution": "Some of these results are doubtful; see the notes after them.", "values": {"host_band_gap_eV": 0.64, "stable_charges": [2, 0], "further_charges_may_be_stable": true, "transition_levels": [{"charges": "+2/0", "above_valence_band_eV": 0.42, "below_conduction_band_eV": 0.22}], "formation_energy_with_fermi_level_at_valence_band_top_eV": {"+2": 0.57, "0": 1.41}, "formation_energy_with_fermi_level_in_mid_gap_eV": 1.21, "growth_for_these_energies": {"favours_the_defect": "most", "chemical_potentials_from_elements_at_0_K_eV": {"Te": -0.22}, "in_equilibrium_with": ["elemental Sb", "solid Bi₂Te₃ from the Materials Project"]}, "opposite_growth": {"chemical_potentials_from_elements_at_0_K_eV": {"Te": 0.0}, "in_equilibrium_with": ["elemental Te"], "adds_to_formation_energy_eV": 0.22}}, "structure": {"cell": {"a": 4.338, "c": 31.251}, "sites": [["Bi", "3a", 0, 0, 0], ["Sb", "3a", 0, 0, 0.2046], ["Te", "3a", 0, 0, 0.3893], ["Te", "3a", 0, 0, 0.6006], ["Te", "3a", 0, 0, 0.8181]], "relaxed_in": "r²SCAN+rVV10", "starting_structure": "a calculated one from the Materials Project"}, "ground_state": {"method": "r²SCAN+rVV10", "program": "our DFT code", "energy_above_hull_meV_per_atom": 2, "magnetic_order": "none"}, "notes_on_the_results": {"notes": ["Charges from +2 to 0 were calculated, in a supercell of 50 atoms whose images lie 11.5 Å apart. There, at one mean-value k-point, away from Γ, VASP relaxed nine defect structures with PBEsol, and then, with r²SCAN+rVV10, the best at each charge that the defect held. A relaxation stops, often at its first step in the second functional, once it is predicted to gain under 4 meV more in the first or 8 meV in the second, and that gain is counted. One that runs out of steps may have up to 50 meV left. The size correction (after Kumagai and Oba) uses a static permittivity of 23 to 150 by axis, from our DFT code's perturbation theory with r²SCAN. That functional gives this crystal a direct gap of only 0.51 eV, so the permittivity is a rough one, from a coarse k-mesh that avoids the points of high symmetry. Of three sites it is on the one that is lowest at a charge of +2, by 0.12 and 0.39 eV in PBEsol. Its other charges were started only there, and on another site its levels may differ.", "Aligned by the mean electrostatic potential, HSE06's valence-band top lies 0.14 eV below r²SCAN+rVV10's, and its conduction-band bottom 0.03 eV above r²SCAN+rVV10's, whose gap is 0.47 eV with the supercell's settings. Spin–orbit coupling is left out, and may narrow that gap by up to about 1 eV. Unless it is said below, a deep level stays put while those edges move, so its depth changes by that edge's shift.", "The level (+2/0) is where those two charges cross, but the charge +1 may be stable between them, since not every starting structure settled in the search for a distortion that traps its electron. The charge of 0 may not be stable at all, since the state at a charge of +1 may lie lower.", "At a charge of +2, its 3 nearest Sb (at first 3.01 Å away) move about 0.25 Å outwards. At a charge of 0, its 3 nearest Sb (at first 3.01 Å away) move by up to 0.2 Å outwards and 0.3 Å inwards.", "These energies put the crystal 2 meV per atom above its competing phases of other formulas, which is within the functional's error, so it is taken as level with them, which narrows the chemical potentials' range or fixes them.", "No run was made at a negative charge, since the search stops where PBEsol shows no level of the defect's own for more electrons, so such a state isn't ruled out. Not every starting structure settled in the search for a distortion that traps an electron at a charge of +2, so a lower state at a charge of +1 may have been missed.", "These further numbers aren't settled. With a calculated band mass of 0.19 free-electron masses, a hydrogen-like model would bind the electron at a charge of +1 by under 0.01 eV.", "A separate search, for the crystal's doping limits, found this defect lower, with a formation energy at the valence-band top of 2.47 eV at a charge of −2, though perhaps on another site. So a stable charge or a level may be missing or wrong here."]}, "run_times": {"this_property": ["Our DFT code, r²SCAN single point, 2 runs (5 atoms): 9 s (64 k-points) and 10 s (338 k-points) on 4 vCPUs.", "Our DFT code, r²SCAN single point with band energies, 4 runs (5 atoms): from 8 s (144 k-points, bands at 14 k-points) to 15 s (144 k-points, bands at 88 k-points) on 4 vCPUs, summing to 39 s.", "Our DFT code, HSE06 single point with band energies (5 atoms, 100 k-points, bands at 9 k-points): 97 s on 16 vCPUs (AMD EPYC).", "Our DFT code, r²SCAN DFPT permittivity and Born charges with their ground state (5 atoms, 50 k-points): 2.5 min on 4 vCPUs (AMD EPYC).", "Our DFT code, r²SCAN DFPT Γ-point phonons with their ground state (5 atoms, 50 k-points): 6.8 min on 4 vCPUs (Intel Xeon 6975P-C).", "pydefect, finite-size charge corrections, 7 runs: 2 to 3 s each on 4 vCPUs, summing to 15 s.", "Its runs, timed or not, include those on the perfect crystal, and any on an element, but not those behind its hull of competing phases."]}}